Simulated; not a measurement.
{"fragment": "CH3N", "formula": "CH3N", "face": "tetragonal MoSi₂(110)", "about": "Part of a network of reactions for the thermal atomic layer deposition of MoSi2 on itself. The slab was cut from the crystal at rev-vdW-DF2's lattice (a = 3.215, c = 7.867 Å), and is 6.8 Å thick, with its lowest 50% of atoms held and Mo and Si outermost. In rev-vdW-DF2 its surface energy is 8% above that of the lowest face that was tried, (112), at chemical potentials midway between those of the film's equilibria with its two neighbouring solids. In rev-vdW-DF2's tests of this slab with Cl, CO and an adatom, a finer k-mesh than the energies' moved an energy of adsorption by up to 0.005 eV (0.2%), a wider cell (where the site was the same) by 0.007 eV (0.3%), and more held layers by 0.04 eV (2.1%), where the percentages are of those energies' mean size. The film is taken to be this form of the crystal, though it may grow in another, or be amorphous.", "method": "Plane-wave PAW DFT. rev-vdW-DF2 made the structures and vibrations, from starts that learned potentials proposed, and r²SCAN+rVV10, optB88-vdW and RPBE are single points on those structures. optB88-vdW is close kin to rev-vdW-DF2, so their agreement shows little, and RPBE has no dispersion, so it binds large fragments too weakly. A star marks what is adsorbed. Each fragment is alone in its cell on a clean face, where a film that grows is crowded and rough. Energies are electronic, with no zero-point energy unless they say so. The slab is Mo28Si56, with its lowest 42 atoms held, in a cell of 1.25 nm² by 22.5 Å, with a dipole correction. Its k-mesh is 2×2 shifted for structures and 3×3 for energies, which are extrapolated from a Gaussian smearing of 0.2 eV. Each energy had a search for lower electronic states. rev-vdW-DF2's also tested for a magnet, and the other methods have spin only where it found one. Free molecules and solids were relaxed in rev-vdW-DF2 too, in cells and meshes of their own, and each method has one cutoff for them and the slab. Atoms count as bonded within 1.22 times the sum of their covalent radii plus 0.1 Å, and hollows of different stacking aren't told apart. Wavenumbers are with the slab held still, so by the reduced mass the stretch of a bond to one of its atoms is too low, by up to about half where that atom is much the lighter.", "search": "The learned potential PET-MAD relaxed 40 starts, which were made by docking it at random sites. It then tried 16 changes to the lowest. Another learned potential relaxed 96 more starts. DFT relaxed 3 of the proposed structures.", "known_errors": ["Against 9 binding energies of H, O and small molecules on Ru, Rh and Ir, derived from measurements, the mean absolute error was 0.33 eV (29% of the mean size) in rev-vdW-DF2, 0.49 (43%) in r²SCAN+rVV10, 0.33 (29%) in optB88-vdW and 0.29 (25%) in RPBE. In rev-vdW-DF2, all of them were too strong. RPBE's error is mostly that of NH₃ and two alkanes, which it binds too weakly or not at all. In rev-vdW-DF2, 7 differences between them of over 0.2 eV (0.61 on average) were 25% off, and 100% had the right sign. So rev-vdW-DF2 missed our pass mark (0.2 eV and 25%, with differences under 50% off and 85% right in sign). Trends between faces are barely tested. No measured case had a halogen, a precursor or a large ligand, or was on Mo or a compound.", "A random 75 early fragments were searched again, about three times as hard and from another seed. In rev-vdW-DF2 that found a state over 0.1 eV lower (3% of a mean formation energy) in 6 of them, by at most 0.8 eV. The larger ones among them had had about 50 to 65 starts on PET-MAD, where later ones have 112."], "first_starts_that_became_something_else_on_PET-MAD": {"CN* + 3 H*": 1}, "formation_energy_eV": {"reaction": "CH4(g) + NH3(g) → CH3N* + 2 H2(g)", "rev-vdW-DF2": -0.12, "r²SCAN+rVV10": -0.04, "optB88-vdW": -0.18, "RPBE": 0.69, "range": "0.87 eV, 338% of their mean size (0.14 eV without RPBE)", "signs": "differ, but only by RPBE's"}, "in_rev-vdW-DF2": {"bonded": "N to 1 Mo and 2 Si", "bonds_to_the_slab_Å": {"N5–Si(s)": [1.84, 1.84], "N5–Mo(s)": [2.5]}, "own_bonds_Å": {"C1–H2": 1.1, "C1–H3": 1.1, "C1–H4": 1.1, "C1–N5": 1.47}, "bader_charge_e": -1.36, "bader_charges_e": {"C1": 0.32, "H2": 0.02, "H3": 0.02, "H4": 0.02, "N5": -1.74}, "work_function_eV": {"clean": 4.45, "with_it": 4.14}, "d_band_centre_of_the_bonded_atoms_when_clean_eV": -0.11, "largest_move_of_a_slab_atom_Å": 0.14, "wavenumbers_cm-1": "78 81 154 246 389 517 1050 1086 1107 1390 1429 1434 2921 2988 2992", "poses_and_their_eV_above_it_on_the_structures_mesh": [["N to 1 Mo and 2 Si", 0.0], ["N to 2 Mo and 2 Si", 0.32]], "structure_Å": "C1 0.00 0.00 2.60; H2 -0.22 -0.99 3.03; H3 -0.76 0.72 2.95; H4 0.99 0.33 2.95; N5 -0.01 -0.05 1.13; Si(s) 1.35 -0.40 -0.07; Si(s) -1.40 0.12 -0.07; Mo(s) 0.40 2.10 -0.10"}, "run_times": ["a search for a fragment's poses with the learned potential PET-MAD (89 atoms): 161 s on 16 vCPUs (AMD EPYC).", "relaxations with a learned potential, and not DFT (89 atoms): 16 s on one shared H100.", "rev-vdW-DF2 relaxation of a slab, 4 runs (84 to 89 atoms): 23 to 202 s each on 16 vCPUs (AMD EPYC, Intel Xeon).", "rev-vdW-DF2 single point on a slab, with a search for lower electronic states, 3 runs (84 to 89 atoms): 35 to 324 s each on 16 vCPUs (AMD EPYC, Intel Xeon).", "r²SCAN+rVV10 single point on a slab, with a search for lower electronic states, 2 runs (84 to 89 atoms): 103 to 251 s each on 16 vCPUs (AMD EPYC, Intel Xeon).", "optB88-vdW single point on a slab, with a search for lower electronic states, 2 runs (84 to 89 atoms): 63 to 93 s each on 16 vCPUs (Intel Xeon).", "RPBE single point on a slab, with a search for lower electronic states, 2 runs (84 to 89 atoms): 57 to 101 s each on 16 vCPUs (AMD EPYC, Intel Xeon).", "rev-vdW-DF2 force constants of an adsorbate by finite differences in the DFT code (89 atoms): 571 s on 16 vCPUs (AMD EPYC)."]}